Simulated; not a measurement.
{"formula": "Mn3In2Sb3O14", "space_group": "C2/m", "property": "surface energy and band edges", "of": {"face": "(0 0 1)", "terminations": ["half a plane of O, with O at 0.23 Å beneath it as cut", "half a plane of O, with 2 O at 1.39 Å and O at 1.55 Å beneath it as cut"]}, "method": {"name": "r²SCAN+U (U = 1.7 eV on Mn) on a slab", "program": "dft"}, "notes": ["The cut leaves half of one plane on each side, and a face that ends in a whole plane can have very different values.", "The cut breaks 6.9 In–O (2.49 to 2.57 Å), 6.9 Mn–O (2.18 to 2.42 Å) and 4.6 Sb–O (1.97 to 1.98 Å) bonds per nm², besides 2.3 Mn–O (2.64 Å) contacts, for the two new faces together.", "The slab's two sides differ, so its energy and stress are their means, and any pair of numbers is in the order of the terminations.", "In the slab's middle, the orbitals that have a U started from the crystal's own filling. Near its faces they went on from a thinner slab's, which had started from that too. The free atoms were slightly shaken. The outer ions' other fillings weren't searched, and one may lie lower.", "The slab is bare and stoichiometric. A learned potential (PET-OMat) chose its cut and starting positions, from which r²SCAN+U relaxed it, with its middle held.", "The values leave out spin–orbit coupling.", "The remaining notes are on the crystal's structure and ground state.", "In our tests on oxides of divalent Mn or Ni, the gap in r²SCAN with a U was mostly too narrow, by up to 1.8 eV.", "r²SCAN+U can choose the wrong magnetic order, or give one to a crystal that really has none."], "caution": "Some of these results are doubtful; see the notes after them.", "structure": {"cell": {"a": 12.165, "b": 7.097, "c": 7.252, "beta": 124.18}, "sites": [["Mn", "2a", 0, 0, 0], ["Mn", "2b", 0, 0.5, 0], ["Mn", "2c", 0, 0, 0.5], ["In", "4f", 0.25, 0.25, 0.5], ["Sb", "2d", 0, 0.5, 0.5], ["Sb", "4e", 0.25, 0.25, 0], ["O", "4i", 0.1271, 0, 0.3815], ["O", "4i", 0.1701, 0, 0.9372], ["O", "4i", 0.4034, 0, 0.6392], ["O", "8j", 0.119, 0.289, 0.6782], ["O", "8j", 0.1285, 0.3009, 0.0901]], "relaxed_in": "r²SCAN+U (U = 1.7 eV on Mn)", "starting_structure": "a calculated one from the Materials Project", "slab": {"atoms": 132, "thickness_A": 18.0, "surface_cell": {"a": 7.1, "b": 12.17, "gamma": 90.0}}}, "values": {"mean_surface_energy_J_per_m2": null, "ionisation_energy_eV": null, "electron_affinity_eV": null}, "ground_state": {"method": "r²SCAN+U", "program": "dft", "energy_above_hull_meV_per_atom": 40, "magnetic_order": "ferrimagnetic", "kind_of_order_is_decided_in_this_method": false}, "notes_on_the_results": {"notes": ["The slab, or the cell that it's set against, may not have kept the crystal's state of spins and orbitals, since the slab has under a quarter of that cell's gap. So its figures are unreliable, and none is given as a value.", "The remaining notes are on the crystal's structure and ground state.", "The magnetic order is undecided, since the lowest states are too close to rank with confidence."], "on_the_method": {"known_error": "None applies, since it gives no value."}}, "run_times": {"this_property": ["The learned potential PET-OMat, first guess at the structure, which DFT may not use (22 atoms): 11 s on 4 vCPUs (AMD EPYC).", "The learned potential PET-OMat, screening and relaxations of candidate slabs, 3 runs (at most 96 atoms): from 4.5 min to 11 min (both of those: 1 face) on 16 vCPUs, summing to 26 min.", "r²SCAN+U single point, 30 runs (spin-polarised): from 12 s (44 atoms, 30 k-points) to 30 min (66 atoms, 64 k-points, cell with vacuum) on 16 vCPUs, summing to 2.9 h.", "r²SCAN+U single point, 3 runs (22 atoms, 45 k-points, spin-polarised): 32 to 63 s each on 4 vCPUs (Intel Xeon), summing to 2.2 min.", "r²SCAN+U single point, 4 runs (132 atoms, 40 k-points, spin-polarised, cell with vacuum): 13 to 33 min each on 32 vCPUs (Intel Xeon), summing to 85 min.", "r²SCAN+U relaxation in a fixed cell, 15 runs (spin-polarised): from 53 s (44 atoms, 30 k-points, 6 steps) to 15 min (88 atoms, 18 k-points, cell with vacuum, 5 steps) on 16 vCPUs, summing to 90 min.", "r²SCAN+U relaxation in a fixed cell, 4 runs (spin-polarised): from 11 min (44 atoms, 480 k-points, 9 steps) to 18 min (132 atoms, 18 k-points, cell with vacuum, 15 steps) on 32 vCPUs, summing to 53 min.", "HSE06 single point (22 atoms, 3×3×3 k-mesh, spin-polarised): 19 s on 16 vCPUs (AMD EPYC).", "r²SCAN+U single point with band energies (22 atoms, 3×3×3 k-mesh, bands at 1 k-point, spin-polarised): 23 s on 4 vCPUs (Intel Xeon).", "r²SCAN+U single point with band energies (132 atoms, 12 k-points, bands at 17 k-points, spin-polarised, cell with vacuum): 19 min on 16 vCPUs (Intel Xeon).", "HSE06 single point, unfinished, 3 runs (88 atoms, 6 k-points, spin-polarised, cell with vacuum): 5.0 to 10 h each on 32 vCPUs (Intel Xeon), summing to 20 h.", "HSE06 single point (44 atoms, 9 k-points, spin-polarised, cell with vacuum): 88 min on 16 vCPUs (Intel Xeon).", "Together these used 820 vCPU-hours.", "These runs were for 7 cuts of its faces together."]}}